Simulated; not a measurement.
{"formula": "Mg4PdCu3", "space_group": "P4/mmm", "property": "plasma frequency and Fermi velocity", "method": {"name": "r²SCAN", "program": "The DFT code and BoltzTraP2 26.3.1", "known_error": "In our tests on 28 metals, its plasma frequencies missed the measured ones by 13% in the median and were mostly too high, most of all in the magnets Fe and FeSn, at 1.7 and 2.6 times the measured."}, "notes": ["BoltzTraP2 interpolated the bands from 396 irreducible k-points. The sums over the Fermi surface are at 300 K, without spin–orbit coupling. The plasma frequency is Drude's, unscreened. All electrons are taken to have one mean free path λ, which isn't calculated. Correlations that make electrons heavier are left out."], "structure": {"cell": {"a": 4.411, "c": 6.31}, "sites": [["Mg", "4i", 0, 0.5, 0.251], ["Pd", "1a", 0, 0, 0], ["Cu", "1b", 0, 0, 0.5], ["Cu", "1c", 0.5, 0.5, 0], ["Cu", "1d", 0.5, 0.5, 0.5]], "relaxed_in": "r²SCAN", "starting_structure": "a calculated one from the Alexandria database"}, "values": {"plasma_frequency_eV": 7.68, "rms_fermi_velocity_1e5_m_per_s": 10.8, "resistivity_times_mean_free_path_1e-16_ohm_m2": 9.26, "lowest_plasma_frequency_eV": 7.45, "highest_plasma_frequency_eV": 7.79, "resistivity_times_mean_free_path_along_best_axis_1e-16_ohm_m2": 8.99, "resistivity_times_mean_free_path_along_worst_axis_1e-16_ohm_m2": 9.87}, "ground_state": {"method": "r²SCAN", "program": "dft", "energy_above_hull_meV_per_atom": 48, "magnetic_order": "none"}, "notes_on_the_results": {"notes": ["The plasma frequency is 7.79 eV in the ab plane and 7.45 along c, with a root mean square of 7.68. On their own k-mesh, these sums have 0.30 states per eV and atom at the Fermi level.", "The resistivity times λ is 8.99 × 10⁻¹⁶ Ω m² in the ab plane and 9.87 along c, with a harmonic mean of 9.26."]}, "run_times": {"this_property": ["r²SCAN single point with band energies, 2 runs (8 atoms, 392 k-points): 13 s (bands at 168 k-points) and 14 s (bands at 72 k-points) on 4 vCPUs (AMD EPYC).", "r²SCAN single point with band energies, 3 runs (8 atoms, 392 k-points): from 8 s to 10 s (both of those: bands at 320 k-points) on 16 vCPUs (AMD EPYC), summing to 27 s.", "BoltzTraP2, band interpolation and Boltzmann transport, 3 runs (8 atoms, 6 bands): from 11 s (72 irreducible k-points) to 17 s (168 irreducible k-points) on 4 vCPUs (AMD EPYC), summing to 41 s.", "Together these used 12 vCPU-minutes."]}}